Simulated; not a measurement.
{"formula": "Mg2Rh5Ge", "space_group": "Pbam", "property": "orbital make-up of the electronic states", "method": {"name": "r²SCAN, with Löwdin's projections of the states", "program": "our DFT code", "known_error": "In our tests on 61 crystals, our DFT code and VASP agreed within 0.05 eV on a centre and 1 point on a share nine times in ten, but another choice of orbitals often changes a share by 10 to 60% of itself, and typically moves a centre by 0.1 eV, or by 0.3 for an early metal's d and 0.7 for a metal's p."}, "notes": ["Our DFT code projects the states on free atoms' orbitals, made orthogonal by Löwdin's method, and our own script averages over energy, so counts and shares are approximate.", "A shell's centre is the mean energy of the middle 80% of its filled states, over all its element's atoms, and its marks are the means around their 10% and 90% points. Its count includes its share of the bonds, so a formally empty shell has one too.", "Energies are from the Fermi level, and states are counted down to −12 eV, or −17 for Ge 4s and Ge 4p. A shell may have gaps between its marks, so its centre is a mean and needn't be a level. Weight in a distant band can pull a mark far out, and the centre too.", "Densities of states are of both spins, and are converged to about 5%, except beside narrow peaks and in dips. Those at the Fermi level are averaged over about 0.1 eV, so beside a steep edge they take in its tail.", "The rest of the states lies in shells that aren't named, such as most elements' outer s, or in no orbital, as between the atoms. Most metals' empty p shells aren't projected on, so their neighbours' counts and shares take in part of that weight."], "values": {"filled_shells": {"Rh 4d": {"electrons_per_atom": 8.5, "centre_eV": -2.35, "lower_mark_eV": -4.4, "upper_mark_eV": -0.6}, "Ge 4s": {"electrons_per_atom": 1.4, "centre_eV": -9.54, "lower_mark_eV": -10.3, "upper_mark_eV": -4.2}, "Ge 4p": {"electrons_per_atom": 2.8, "centre_eV": -4.2, "lower_mark_eV": -5.9, "upper_mark_eV": -1.1}}, "states_at_the_fermi_level_per_eV_per_atom": 0.72, "mean_states_per_eV_per_atom_in_ranges_from_the_fermi_level": {"−1.5 to 0 eV": 1.27, "−0.3 to 0 eV": 0.78, "0 to 0.3 eV": 0.68, "0 to 1.5 eV": 0.42}, "shares_at_the_fermi_level_percent": {"Rh 4d": 78, "Ge 4p": 6, "Ge 4s": 1, "the rest": 14}, "states_at_the_fermi_level_per_eV_per_atom_of_its_element": {"Rh 4d": 0.9, "Ge 4s": 0.057, "Ge 4p": 0.35}}, "structure": {"cell": {"a": 5.297, "b": 10.227, "c": 4.168}, "sites": [["Mg", "4g", 0.1497, 0.1354, 0], ["Rh", "2b", 0, 0, 0.5], ["Rh", "4g", 0.1631, 0.3901, 0], ["Rh", "4h", 0.1178, 0.7376, 0.5], ["Ge", "2d", 0, 0.5, 0.5]], "relaxed_in": "r²SCAN", "starting_structure": "a calculated one from the Alexandria database"}, "ground_state": {"method": "r²SCAN", "program": "our DFT code", "energy_above_hull_meV_per_atom": 72, "magnetic_order": "none"}, "notes_on_the_results": {"notes": ["Within 1.5 eV of the Fermi level the density of states, per eV and atom and averaged over about 0.1 eV, is highest (1.74) at −1.10 eV. Within 1.5 eV of the Fermi level it is lowest (0.19) at +1.30 eV."]}, "run_times": {"this_property": ["Our DFT code, r²SCAN single point with density of states (16 atoms, 252 k-points, 1,456-point k-mesh for the density of states): 25 s on 16 vCPUs (AMD EPYC)."]}}